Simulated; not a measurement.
{"formula": "MgCoTeO6", "space_group": "P312", "property": "electric field gradients and quadrupole couplings", "method": {"name": "r²SCAN+U (U = 2.3 eV on Co)", "program": "dft", "known_error": "In our tests on 74 crystals, none a known magnet or with a U, 83 quadrupole couplings lay typically 10% from the measured ones, but small ones can be far off, and in four salts with nearly degenerate d orbitals Fe's Mössbauer splittings were mostly 1.6 to 3 times too large."}, "notes": ["The gradients are for atoms at rest. Vzz is the tensor's principal value of largest size. A coupling is the size of eQVzz/h, for the isotope's tabulated quadrupole moment Q (Stone, IAEA, INDC(NDS)-0833, 2021).", "Spin–orbit coupling is left out, which can move the gradients at and beside Te. In our tests it moved some heavy elements' by next to nothing, and Bi's in Bi₂Se₃ by over half.", "The gradients are those of the magnetic state, whose order, uneven filling of the orbitals or slight distortion can give a site a gradient or an asymmetry that the structure's symmetry forbids. Where it makes a site's atoms differ, the largest is given. An NQR line leaves out the hyperfine field of that order, which would split it.", "The remaining notes are on the crystal's structure and ground state.", "In our tests on oxides, the gap in r²SCAN with a U missed measured ones by 0.5 eV on average, and was about as often too wide as too narrow.", "r²SCAN+U can choose the wrong magnetic order, or give one to a crystal that really has none."], "caution": "The crystal's structure or ground state is in some doubt; see the notes after the results.", "structure": {"cell": {"a": 4.928, "c": 4.519}, "sites": [["Mg", "1a", 0, 0, 0], ["Co", "1d", "1/3", "2/3", 0.5], ["Te", "1f", "2/3", "1/3", 0.5], ["O", "6l", 0.0077, 0.3581, 0.7282]], "relaxed_in": "r²SCAN+U (U = 2.3 eV on Co)", "starting_structure": "a guess, made by putting other elements into a structure that a learned potential had relaxed, and scaling its cell"}, "values": {"sites": {"Mg": {"Vzz_1e21_V_per_m2": -0.3, "asymmetry": 0.0, "isotope": "25Mg", "quadrupole_coupling_size_MHz": 1.46, "highest_NQR_line_MHz": 0.437}, "Co": {"Vzz_1e21_V_per_m2": 13.7, "asymmetry": 0.01, "Vzz_axis": "along c", "isotope": "59Co", "quadrupole_coupling_size_MHz": 139, "highest_NQR_line_MHz": 29.7}, "Te": {"Vzz_1e21_V_per_m2": 5.18, "asymmetry": 0.0}, "O": {"Vzz_1e21_V_per_m2": -12.4, "asymmetry": 0.48, "isotope": "17O", "quadrupole_coupling_size_MHz": 7.66, "highest_NQR_line_MHz": 2.21}}}, "ground_state": {"method": "r²SCAN+U", "program": "dft", "energy_above_hull_meV_per_atom": 48, "magnetic_order": "antiferromagnetic"}, "notes_on_the_results": {"notes": ["By Löwdin's projections, Co's d orbitals hold 7.05 electrons, and dxy + dx²−y² − (dxz + dyz)/2 − dz² is +0.44, with z along the axis of Vzz. These counts move charge from anions to cations, so they compare only between sites with like neighbours, and to about 0.03 electron. A positive imbalance makes Vzz more positive, but uneven p orbitals, which aren't counted, often outweigh it.", "The remaining notes are on the crystal's structure and ground state.", "The electrons with a U may settle in several states, and this is the lowest that a search found in this cell."]}, "run_times": {"this_property": ["r²SCAN+U single point with electric field gradients (18 atoms, 256 k-points, spin-polarised): 35 s on 16 vCPUs (AMD EPYC).", "r²SCAN+U single point (18 atoms, 256 k-points, spin-polarised): 42 s on 16 vCPUs (AMD EPYC).", "Together these used 21 vCPU-minutes."]}}